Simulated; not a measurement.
{"formula": "ScIn2S4", "space_group": "Imma", "property": "plasma frequency and Fermi velocity", "method": {"name": "r²SCAN", "program": "The DFT code and BoltzTraP2 26.3.1", "known_error": "In our tests on 28 metals, its plasma frequencies missed the measured ones by 13% in the median and were mostly too high, most of all in the magnets Fe and FeSn, at 1.7 and 2.6 times the measured."}, "notes": ["BoltzTraP2 interpolated the bands from 125 irreducible k-points. The sums over the Fermi surface are at 300 K, without spin–orbit coupling. The plasma frequency is Drude's, unscreened. All electrons are taken to have one mean free path λ, which isn't calculated. Correlations that make electrons heavier are left out."], "structure": {"cell": {"a": 7.654, "b": 7.735, "c": 11.039}, "sites": [["Sc", "4c", 0.25, 0.25, 0.25], ["In", "4a", 0, 0, 0], ["In", "4e", 0, 0.25, 0.625], ["S", "8h", 0, 0.0209, 0.2423], ["S", "8i", 0.2356, 0.25, 0.0147]], "relaxed_in": "r²SCAN", "starting_structure": "a calculated one from the Alexandria database"}, "values": {"plasma_frequency_eV": 2.9, "rms_fermi_velocity_1e5_m_per_s": 4.38, "resistivity_times_mean_free_path_1e-16_ohm_m2": 26.1, "lowest_plasma_frequency_eV": 2.87, "highest_plasma_frequency_eV": 2.96, "resistivity_times_mean_free_path_along_best_axis_1e-16_ohm_m2": 25.0, "resistivity_times_mean_free_path_along_worst_axis_1e-16_ohm_m2": 27.7}, "ground_state": {"method": "r²SCAN", "program": "dft", "energy_above_hull_meV_per_atom": 83, "magnetic_order": "none"}, "notes_on_the_results": {"notes": ["The plasma frequency is 2.96 eV along b, 2.88 along c and 2.87 along a, with a root mean square of 2.90. On their own k-mesh, these sums have 0.39 states per eV and atom at the Fermi level.", "The resistivity times λ is 25.0 × 10⁻¹⁶ Ω m² along b, 25.7 along a and 27.7 along c, with a harmonic mean of 26.1."]}, "run_times": {"this_property": ["r²SCAN single point with band energies, 3 runs (14 atoms, 5×5×5 k-mesh): from 6 s (bands at 46 k-points) to 18 s (bands at 320 k-points) on 16 vCPUs (AMD EPYC), summing to 34 s.", "BoltzTraP2, band interpolation and Boltzmann transport, 2 runs (14 atoms, 4 bands): 3 s (46 irreducible k-points) and 3 s (125 irreducible k-points) on 4 vCPUs (AMD EPYC).", "Together these used 9.5 vCPU-minutes."]}}